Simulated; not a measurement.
{"formula": "BaDy2PdO5", "space_group": "P4/mbm", "property": "infrared spectrum", "method": {"name": "r²SCAN, from the harmonic vibrations at Γ and the Born charges", "program": "our DFT code", "known_error": "In our tests of r²SCAN on 200 measured infrared and Raman lines of 41 crystals, half of the frequencies were within 1.6% and nine in ten within 7%, soft ones worst, but no intensity was compared with a measurement; none of those tests used our PAW files with 4f in the core."}, "notes": ["By symmetry, the optical modes are 3A1g + 2B1g + 3B2g + 4Eg, seen in Raman spectra alone; 5A2u + 10Eu, seen in infrared spectra alone; and 3A1u + 2A2g + 4B1u + B2u, seen in neither.", "Only a few kinds of bond are examined in naming a mode's motion, so it may also stretch others.", "The lines are at their harmonic, transverse frequencies. Stability away from Γ wasn't calculated. Intensities are areas, averaged over directions and for a mole of the formula as it's written. A relative one has the largest as 100, and is null where symmetry forbids the line. Brackets give the direction of the field that is absorbed. Only the main shares of the kinetic energy are given.", "The remaining notes are on the crystal's structure and ground state.", "Dy is calculated as trivalent, with its 4f electrons held in the core, so their moment and levels are left out. Its PAW file is pslibrary's, regenerated with an added f projector that was set by agreement with VASP.", "The gap in r²SCAN is usually too narrow, but the 4f levels that are left out, above all Pr's and Tb's, can really lie inside a wide gap, and make the real one narrower still."], "caution": "Some of these results are doubtful; see the notes after them.", "values": {"infrared_active_lines": 15, "strongest_line_cm-1": 605, "its_intensity_km_per_mol": 1397, "total_intensity_km_per_mol": 6862, "highest_polar_longitudinal_frequency_cm-1": 711, "lines": [{"frequency_cm-1": 72, "symmetry": "B1g", "relative_intensity": null, "raman_active": true, "kinetic_energy": "Dy 100%"}, {"frequency_cm-1": 89, "symmetry": "A1u", "relative_intensity": null, "raman_active": false, "kinetic_energy": "Ba 100%"}, {"frequency_cm-1": 94, "symmetry": "Eu (⊥ c)", "relative_intensity": 2, "raman_active": false, "kinetic_energy": "Ba 73%, Pd 17%"}, {"frequency_cm-1": 94, "symmetry": "A2u (∥ c)", "relative_intensity": 15, "raman_active": false, "kinetic_energy": "Ba 73%"}, {"frequency_cm-1": 102, "symmetry": "Eu (⊥ c)", "relative_intensity": 0, "raman_active": false, "kinetic_energy": "Ba 73%, Dy 26%"}, {"frequency_cm-1": 112, "symmetry": "B1u", "relative_intensity": null, "raman_active": false, "kinetic_energy": "Dy 98%"}, {"frequency_cm-1": 113, "symmetry": "Eg", "relative_intensity": null, "raman_active": true, "kinetic_energy": "Dy 84%, O 16%"}, {"frequency_cm-1": 136, "symmetry": "Eu (⊥ c)", "relative_intensity": 55, "raman_active": false, "kinetic_energy": "Pd 38%, Dy 27%, Ba 19%"}, {"frequency_cm-1": 141, "symmetry": "A1u", "relative_intensity": null, "raman_active": false, "kinetic_energy": "O 100%"}, {"frequency_cm-1": 145, "symmetry": "Eu (⊥ c)", "relative_intensity": 0, "raman_active": false, "kinetic_energy": "Dy 55%, Pd 33%"}, {"frequency_cm-1": 152, "symmetry": "A1g", "relative_intensity": null, "raman_active": true, "kinetic_energy": "Dy 100%"}, {"frequency_cm-1": 155, "symmetry": "A2g", "relative_intensity": null, "raman_active": false, "kinetic_energy": "Dy 87%"}, {"frequency_cm-1": 162, "symmetry": "Eg", "relative_intensity": null, "raman_active": true, "kinetic_energy": "O 85%"}, {"frequency_cm-1": 172, "symmetry": "B1u", "relative_intensity": null, "raman_active": false, "kinetic_energy": "Pd 71%, O 27%"}, {"frequency_cm-1": 192, "symmetry": "Eu (⊥ c)", "relative_intensity": 27, "raman_active": false, "kinetic_energy": "Pd 45%, Dy 27%, O 20%"}, {"frequency_cm-1": 206, "symmetry": "A2u (∥ c)", "relative_intensity": 13, "raman_active": false, "kinetic_energy": "Pd 36%, Dy 34%, O 27%"}, {"frequency_cm-1": 224, "symmetry": "B2g", "relative_intensity": null, "raman_active": true, "kinetic_energy": "Dy 98%"}, {"frequency_cm-1": 227, "symmetry": "Eu (⊥ c)", "relative_intensity": 91, "raman_active": false, "kinetic_energy": "O 76%, Pd 21%"}, {"frequency_cm-1": 239, "symmetry": "B1g", "relative_intensity": null, "raman_active": true, "kinetic_energy": "O 100%"}, {"frequency_cm-1": 246, "symmetry": "B2u", "relative_intensity": null, "raman_active": false, "kinetic_energy": "O 100%"}, {"frequency_cm-1": 263, "symmetry": "Eg", "relative_intensity": null, "raman_active": true, "kinetic_energy": "O 100%"}, {"frequency_cm-1": 293, "symmetry": "A2u (∥ c)", "relative_intensity": 40, "raman_active": false, "kinetic_energy": "O 86%"}, {"frequency_cm-1": 308, "symmetry": "A2g", "relative_intensity": null, "raman_active": false, "kinetic_energy": "O 87%"}, {"frequency_cm-1": 322, "symmetry": "Eu (⊥ c)", "relative_intensity": 4, "raman_active": false, "kinetic_energy": "O 88%"}, {"frequency_cm-1": 347, "symmetry": "Eu (⊥ c)", "relative_intensity": 49, "raman_active": false, "kinetic_energy": "O 91%"}, {"frequency_cm-1": 370, "symmetry": "A2u (∥ c)", "relative_intensity": 35, "raman_active": false, "kinetic_energy": "O 76%, Pd 24%"}, {"frequency_cm-1": 371, "symmetry": "B1u", "relative_intensity": null, "raman_active": false, "kinetic_energy": "O 84%, Pd 16%"}, {"frequency_cm-1": 375, "symmetry": "A1u", "relative_intensity": null, "raman_active": false, "kinetic_energy": "O 100%"}, {"frequency_cm-1": 395, "symmetry": "A1g", "relative_intensity": null, "raman_active": true, "kinetic_energy": "O 100%"}, {"frequency_cm-1": 404, "symmetry": "B2g", "relative_intensity": null, "raman_active": true, "kinetic_energy": "O 99%"}, {"frequency_cm-1": 442, "symmetry": "Eu (⊥ c)", "relative_intensity": 1, "raman_active": false, "kinetic_energy": "O 98%"}, {"frequency_cm-1": 594, "symmetry": "B1u", "relative_intensity": null, "raman_active": false, "kinetic_energy": "O 87%", "motion": "stretches Pd–O"}, {"frequency_cm-1": 605, "symmetry": "A2u (∥ c)", "relative_intensity": 100, "raman_active": false, "kinetic_energy": "O 90%", "motion": "stretches Pd–O"}, {"frequency_cm-1": 620, "symmetry": "Eg", "relative_intensity": null, "raman_active": true, "kinetic_energy": "O 100%", "motion": "stretches Pd–O"}, {"frequency_cm-1": 670, "symmetry": "Eu (⊥ c)", "relative_intensity": 59, "raman_active": false, "kinetic_energy": "O 91%", "motion": "stretches Pd–O"}, {"frequency_cm-1": 704, "symmetry": "A1g", "relative_intensity": null, "raman_active": true, "kinetic_energy": "O 100%", "motion": "stretches Pd–O"}, {"frequency_cm-1": 716, "symmetry": "B2g", "relative_intensity": null, "raman_active": true, "kinetic_energy": "O 99%", "motion": "stretches Pd–O"}]}, "structure": {"cell": {"a": 6.512, "c": 5.855}, "sites": [["Ba", "2a", 0, 0, 0], ["Dy", "4h", 0.1731, 0.6731, 0.5], ["Pd", "2d", 0, 0.5, 0], ["O", "2b", 0, 0, 0.5], ["O", "8k", 0.3591, 0.8591, 0.259]], "relaxed_in": "r²SCAN", "starting_structure": "a measured one from the Crystallography Open Database"}, "ground_state": {"method": "r²SCAN", "program": "our DFT code", "energy_above_hull_meV_per_atom": 0, "magnetic_order_without_4f_moments": "none"}, "notes_on_the_results": {"notes": ["The second strongest line, at 227 cm⁻¹, is 91% as strong as the strongest, so a small error could make them change places.", "The Born charges, as means over directions and each element's atoms, are 2.84 for Ba, 4.16 for Dy, 1.12 for Pd and −2.46 for O. A line's dipole needn't follow from the mean Born charges, since their principal values run from −0.63 to 2.68 for Pd and from −3.45 to −1.85 for O."]}, "run_times": {"this_property": ["Our DFT code, r²SCAN DFPT Γ-point phonons, permittivity and Born charges with their ground state (18 atoms, 54 k-points, 96-point k-mesh for the field's response in a reduced basis): 4.4 min on 16 vCPUs (AMD EPYC)."]}}